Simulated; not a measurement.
{"material": "amorphous SiO₂/largely crystalline HfO₂ with an oxide layer of 50% Nd and 50% Sc, at 3.6×10¹⁴ cations/cm²", "family": "thinner and thicker dipole layers between amorphous silica and largely crystalline hafnia", "design": {"dopant": "Sc", "codopant": "Nd", "share": 50, "cations": 4}, "added_cations_1e14_per_cm2": {"Nd": 1.81, "Sc": 1.81}, "method": "Learned potentials made this structure. NEP89 quenched the two films, and PET-MAD relaxed them, and then, with every mass set to 25 u, melted the middle of the stack at 5000 K, held it at 3200 K for 4.5 ps, cooled it to 1400 K in 9 ps and then to 100 K, and relaxed it. r²SCAN in our DFT code at 500 eV (PAW, Γ point, dipole correction) then relaxed it for up to 12 steps, towards 0.12 eV/Å. Atoms tagged 0 stayed where the potentials put them, and those tagged 2 moved as one body. The undoped stacks' and crystalline oxides' values were calculated beforehand in our DFT code, with the same PAW files. A threshold shift is the vacuum step of a blank, which is the same stack with a layer of HfO₂, less this stack's. The learned potential is poor for open 4f shells, so it melted La in place of Nd, and only the DFT relaxation tells the two apart. There Nd is trivalent, with its 4f electrons held in the core, so their levels are left out of the gap. The blank's layer has as many cations as this one. What HSE06 adds to the blank is taken from a blank with eight. No cell was tested for whether bonds still join the silica to the hafnia.", "check_against_measurements": "At this dose the method failed its check. With La, Al and Y, mean shifts from the blank were 0.165 V off, where predicting no shift gives 0.166, though the three came out in the measured order. From the stack with no layer, which wasn't the check's zero, they were 0.05 V off. The measured values were interpolated or scaled from other doses, and the other elements and quantities are unchecked at this one. No measured shift was compared for Nd. Measured with Sc alone, in other stacks: −0.05 V for a whole film of its oxide, with fixed charge taken out (Adachi et al., ECS Transactions 11(4), 157, 2007).", "limits": "There is no silicon channel, gate metal or fixed charge, and the layer was put at the interface by hand. The potentials have no explicit long-range electrostatics. PET-MAD's energies favour large dipoles more than r²SCAN's do, so it probably exaggerates differences between layers. The slab's free faces can set its gap. The melt's height is fixed by an assumed volume for each oxide, which the added thickness mostly repeats.", "note": "This is one small glass. Its step scatters from glass to glass by 0.6 to 1.2 V, depending on the layer, so only the mean of many is a prediction. A state's shares are as our DFT code divides it among the atoms, and another division would give other shares.", "caution": "Some of these results are doubtful; see the notes after them.", "zero_of_the_shifts": "The blank only adds HfO₂ to HfO₂, which should shift nothing, yet its vacuum step lies 0.21 ± 0.05 V from that of the stack with no layer, for an unknown cause. So the zero of these shifts is unsure by about that much, and those from the blank were mostly more negative than the measured ones.", "threshold_shift_of_all_cells_V": {"mean": -0.239, "standard_error": 0.07, "cells": 127, "mean_from_the_stack_with_no_layer": -0.028}, "r2SCAN": {"vacuum_step_hafnia_less_silica_eV": -0.163, "slab_gap_eV": 4.106, "highest_filled_state_shares": {"Si": 0.0, "O": 0.95, "Hf": 0.05, "Nd": 0.0, "Sc": 0.0}, "lowest_empty_state_shares": {"Si": 0.23, "O": 0.55, "Hf": 0.03, "Nd": 0.01, "Sc": 0.18}, "threshold_shift_V": -1.278, "largest_force_left_eV_per_angstrom": 0.077, "dopants": {"Nd": {"effective_coordination_number": 5.3, "oxygen_bond_angstrom": 2.381, "share_of_its_oxygens_on_Si": 0.4, "share_of_its_oxygens_on_Hf": 0.6}, "Sc": {"effective_coordination_number": 4.18, "oxygen_bond_angstrom": 2.049, "share_of_its_oxygens_on_Si": 0.67, "share_of_its_oxygens_on_Hf": 0.67}}, "Si_O_Si_bridges": 40, "oxygens_on_one_Si": 15, "O_O_bonds": 0}, "structure_from_the_learned_potentials": {"cell_angstrom": [10.5, 10.5, 28.0], "elements": "Si Si Si O O Si O Si O O O O O Si O Si O Si O O O Si O O Si O O O O O Si Si Si O Si Si O Si O O O O Si O Si O O O O O Si Si O O O Si Si O O O Si O O Si O O O O O O O O O O Hf O Hf Hf Hf O O Hf O O O O O O Hf Hf O Hf Hf O O Hf Hf O O Hf Hf Hf O O O Hf O Hf O Hf Hf O O O O O Hf O O Hf O O O O O O O O O O Hf O O O O O Hf O O Hf O O O Hf O O Nd Sc O O O O Sc Nd", "tags": "0111111110000101010111011111001000110011111001111100000000010000100101112111222211211221122121221212212121112212111211221111212112112221212222211111111111", "positions_angstrom": [[6.223, 4.49, 6.63], [6.022, 4.305, 9.713], [8.39, 2.713, 10.613], [5.408, 1.961, 12.739], [5.912, 4.519, 16.29], [0.884, 5.563, 11.059], [1.048, 7.272, 10.87], [0.27, 8.439, 15.082], [2.213, 5.095, 11.854], [4.187, 0.811, 5.98], [7.568, 8.087, 6.082], [6.368, 3.982, 8.158], [7.666, 4.291, 5.882], [0.893, 8.548, 12.184], [9.73, 7.758, 7.563], [5.488, 0.686, 13.801], [4.166, 2.169, 8.174], [6.233, 9.161, 11.912], [9.373, 4.705, 7.817], [8.537, 2.117, 12.081], [1.419, 3.553, 13.942], [2.652, 3.962, 12.967], [4.89, 8.663, 6.435], [0.219, 7.526, 16.45], [4.93, 7.81, 15.826], [5.401, 5.802, 9.771], [5.484, 8.105, 10.979], [7.032, 10.236, 10.95], [3.679, 10.112, 8.273], [10.27, 10.38, 7.29], [7.448, 0.113, 9.413], [9.988, 9.17, 8.304], [6.169, 7.696, 6.89], [6.127, 0.39, 8.455], [5.171, 7.38, 9.596], [4.414, 2.228, 11.482], [9.416, 6.224, 5.533], [9.2, 7.764, 6.028], [9.832, 3.22, 10.135], [0.897, 5.045, 9.505], [1.135, 9.766, 15.198], [10.077, 5.362, 11.916], [2.091, 8.371, 9.949], [8.571, 9.499, 8.981], [10.389, 3.931, 8.829], [2.966, 2.592, 12.078], [8.046, 1.595, 9.499], [7.393, 4.014, 10.542], [3.494, 7.687, 9.4], [7.406, 8.611, 12.843], [9.216, 4.729, 6.187], [3.746, 9.859, 6.653], [6.428, 7.874, 8.514], [5.076, 3.48, 6.025], [2.205, 9.547, 6.113], [0.645, 10.102, 5.957], [0.906, 2.618, 6.288], [0.977, 9.071, 8.924], [0.717, 1.18, 5.485], [4.944, 3.4, 10.503], [3.995, 2.358, 6.554], [5.842, 6.102, 6.592], [2.51, 2.918, 6.162], [4.596, 0.791, 8.936], [4.353, 0.904, 10.512], [0.59, 2.769, 7.908], [10.373, 3.712, 5.611], [2.225, 9.182, 11.376], [10.183, 8.895, 5.262], [3.631, 8.654, 16.311], [5.152, 9.898, 12.848], [2.713, 6.193, 17.182], [9.835, 4.723, 20.916], [5.313, 6.933, 14.511], [1.083, 4.958, 17.313], [6.122, 8.936, 15.817], [1.086, 0.588, 21.209], [6.335, 8.497, 22.306], [2.831, 3.25, 22.308], [6.335, 9.97, 20.917], [4.622, 0.894, 18.971], [7.979, 4.888, 16.805], [6.334, 1.998, 20.723], [9.864, 1.247, 16.792], [9.624, 1.36, 14.281], [4.583, 1.954, 22.681], [1.085, 1.958, 22.681], [8.082, 0.94, 19.173], [6.412, 2.108, 18.679], [9.835, 3.252, 22.308], [2.836, 9.973, 20.922], [10.343, 7.845, 18.487], [6.332, 3.249, 22.308], [0.648, 6.033, 18.926], [1.085, 7.206, 22.682], [9.838, 8.501, 22.31], [4.676, 10.415, 17.007], [2.835, 2.001, 20.723], [2.902, 0.879, 17.108], [4.585, 0.587, 21.208], [4.582, 5.835, 21.201], [8.14, 1.527, 15.766], [6.338, 7.247, 20.719], [1.581, 8.663, 18.688], [8.081, 1.954, 22.679], [9.86, 1.921, 18.653], [7.086, 0.611, 14.204], [2.769, 2.164, 18.6], [8.086, 7.204, 22.675], [1.084, 5.84, 21.205], [6.82, 7.539, 18.472], [1.081, 4.401, 22.735], [9.924, 4.738, 16.205], [7.734, 6.903, 16.59], [2.734, 3.653, 17.026], [4.583, 4.395, 22.729], [7.527, 7.686, 14.698], [7.748, 5.768, 18.839], [9.841, 2.003, 20.724], [2.836, 8.499, 22.308], [0.804, 3.362, 18.504], [6.426, 1.052, 16.945], [0.889, 7.778, 13.613], [5.018, 8.87, 18.526], [8.083, 4.396, 22.73], [4.435, 6.048, 19.178], [9.837, 9.973, 20.921], [8.459, 8.575, 18.596], [8.068, 3.145, 17.92], [6.334, 4.72, 20.916], [3.33, 7.721, 18.462], [4.727, 3.349, 18.678], [4.586, 7.202, 22.675], [2.834, 7.25, 20.721], [9.846, 7.252, 20.722], [4.479, 0.757, 15.028], [8.084, 5.835, 21.204], [1.089, 0.937, 19.128], [2.832, 4.723, 20.92], [8.085, 0.585, 21.208], [4.587, 9.644, 22.733], [8.083, 9.645, 22.734], [1.087, 9.649, 22.738], [4.339, 4.909, 17.498], [7.83, 3.346, 15.196], [7.704, 5.754, 14.153], [9.544, 3.992, 13.636], [8.782, 0.172, 12.944], [5.199, 6.833, 17.094], [10.197, 9.575, 12.026], [9.204, 8.802, 14.727], [4.023, 4.406, 13.694], [5.799, 4.92, 14.346], [1.426, 1.37, 15.312]]}, "structure_after_r2SCAN": {"cell_angstrom": [10.5, 10.5, 28.0], "elements": "Si Si Si O O Si O Si O O O O O Si O Si O Si O O O Si O O Si O O O O O Si Si Si O Si Si O Si O O O O Si O Si O O O O O Si Si O O O Si Si O O O Si O O Si O O O O O O O O O O Hf O Hf Hf Hf O O Hf O O O O O O Hf Hf O Hf Hf O O Hf Hf O O Hf Hf Hf O O O Hf O Hf O Hf Hf O O O O O Hf O O Hf O O O O O O O O O O Hf O O O O O Hf O O Hf O O O Hf O O Nd Sc O O O O Sc Nd", "tags": "0111111110000101010111011111001000110011111001111100000000010000100101112111222211211221122121221212212121112212111211221111212112112221212222211111111111", "positions_angstrom": [[6.223, 4.49, 6.63], [6.031, 4.32, 9.708], [8.398, 2.723, 10.594], [5.54, 2.008, 12.642], [6.07, 4.659, 16.084], [0.918, 5.577, 11.013], [1.109, 7.277, 10.821], [0.42, 8.54, 14.953], [2.258, 5.092, 11.78], [4.187, 0.811, 5.98], [7.568, 8.087, 6.082], [6.368, 3.982, 8.158], [7.666, 4.291, 5.882], [0.968, 8.568, 12.112], [9.73, 7.758, 7.563], [5.658, 0.764, 13.728], [4.166, 2.169, 8.174], [6.312, 9.191, 11.874], [9.373, 4.705, 7.817], [8.573, 2.15, 12.058], [1.536, 3.63, 13.941], [2.744, 4.013, 12.921], [4.89, 8.663, 6.435], [0.369, 7.626, 16.309], [5.079, 7.942, 15.648], [5.441, 5.823, 9.79], [5.502, 8.143, 10.972], [7.04, 10.297, 10.91], [3.679, 10.112, 8.273], [10.27, 10.38, 7.29], [7.465, 0.143, 9.388], [9.988, 9.17, 8.304], [6.169, 7.696, 6.89], [6.127, 0.39, 8.455], [5.192, 7.396, 9.603], [4.461, 2.246, 11.46], [9.416, 6.224, 5.533], [9.2, 7.764, 6.028], [9.846, 3.228, 10.133], [0.911, 5.05, 9.461], [1.325, 9.839, 14.956], [10.11, 5.388, 11.858], [2.13, 8.372, 9.902], [8.571, 9.499, 8.981], [10.389, 3.931, 8.829], [3.028, 2.592, 12.101], [8.068, 1.626, 9.447], [7.397, 4.02, 10.532], [3.525, 7.678, 9.352], [7.541, 8.636, 12.72], [9.216, 4.729, 6.187], [3.746, 9.859, 6.653], [6.428, 7.874, 8.514], [5.076, 3.48, 6.025], [2.205, 9.547, 6.113], [0.645, 10.102, 5.957], [0.906, 2.618, 6.288], [0.977, 9.071, 8.924], [0.717, 1.18, 5.485], [4.928, 3.425, 10.462], [3.995, 2.358, 6.554], [5.842, 6.102, 6.592], [2.51, 2.918, 6.162], [4.596, 0.791, 8.936], [4.357, 0.918, 10.506], [0.59, 2.769, 7.908], [10.373, 3.712, 5.611], [2.3, 9.193, 11.309], [10.183, 8.895, 5.262], [3.795, 8.795, 16.148], [5.279, 9.939, 12.849], [2.892, 6.349, 16.987], [10.037, 4.871, 20.732], [5.473, 7.044, 14.342], [1.256, 5.126, 17.094], [6.29, 9.049, 15.648], [1.288, 0.736, 21.025], [6.537, 8.644, 22.122], [3.033, 3.398, 22.124], [6.537, 10.118, 20.733], [4.81, 1.047, 18.797], [8.135, 5.029, 16.577], [6.536, 2.146, 20.539], [10.09, 1.372, 16.644], [9.813, 1.482, 14.168], [4.785, 2.101, 22.497], [1.286, 2.106, 22.497], [8.283, 1.113, 18.991], [6.59, 2.251, 18.509], [10.036, 3.4, 22.124], [3.038, 10.121, 20.738], [10.484, 7.968, 18.372], [6.533, 3.397, 22.124], [0.855, 6.166, 18.742], [1.286, 7.354, 22.498], [10.04, 8.649, 22.126], [4.831, 10.548, 16.876], [3.037, 2.148, 20.539], [3.054, 1.032, 16.961], [4.786, 0.734, 21.024], [4.784, 5.983, 21.017], [8.307, 1.638, 15.684], [6.54, 7.395, 20.535], [1.709, 8.805, 18.532], [8.282, 2.102, 22.495], [10.054, 2.104, 18.49], [7.253, 0.684, 14.128], [2.942, 2.334, 18.425], [8.287, 7.351, 22.491], [1.286, 5.988, 21.021], [6.968, 7.665, 18.321], [1.282, 4.548, 22.551], [10.083, 4.841, 15.984], [7.925, 7.055, 16.464], [2.908, 3.814, 16.86], [4.785, 4.542, 22.545], [7.698, 7.79, 14.597], [7.937, 5.885, 18.653], [10.042, 2.15, 20.54], [3.037, 8.647, 22.124], [0.974, 3.541, 18.3], [6.6, 1.15, 16.802], [0.969, 7.777, 13.522], [5.154, 8.994, 18.379], [8.285, 4.544, 22.546], [4.617, 6.194, 18.992], [10.039, 10.121, 20.737], [8.595, 8.709, 18.465], [8.24, 3.245, 17.653], [6.536, 4.868, 20.732], [3.468, 7.848, 18.308], [4.933, 3.508, 18.488], [4.788, 7.349, 22.491], [3.035, 7.398, 20.537], [10.047, 7.4, 20.538], [4.644, 0.905, 14.937], [8.285, 5.983, 21.02], [1.278, 1.118, 18.952], [3.033, 4.87, 20.736], [8.286, 0.733, 21.024], [4.788, 9.791, 22.549], [8.285, 9.793, 22.55], [1.289, 9.796, 22.554], [4.514, 5.058, 17.313], [7.957, 3.409, 15.019], [7.886, 5.826, 14.12], [9.696, 3.996, 13.589], [8.942, 0.226, 12.91], [5.378, 6.967, 16.909], [10.276, 9.587, 11.918], [9.353, 8.958, 14.612], [4.133, 4.501, 13.572], [5.947, 5.041, 14.161], [1.547, 1.453, 15.222]]}, "notes_on_the_results": {"known_limit": "Where our DFT code holds a lanthanide's 4f shell in the core, it uses pslibrary's PAW files with an added f projector. That projector was set by agreement with VASP, so a repeat in VASP isn't wholly independent. "}, "run_times": ["melt and quench of 2 cells with the learned potential PET-MAD, 64 runs (154 atoms): 2,997 to 4,966 s each on 4 vCPUs (AMD EPYC, Intel Xeon).", "r²SCAN relaxation in our DFT code, 128 runs (154 atoms): 98 to 805 s each on 16 vCPUs (AMD EPYC, Intel Xeon).", "HSE06 single point in our DFT code, 4 runs (154 atoms): 372 to 585 s each on 16 vCPUs (AMD EPYC)."]}